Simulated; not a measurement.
{"material": "amorphous Hf₀.₆La₀.₄O₁.₅₄N₀.₁₇ on GaAs", "family": "amorphous insulators on silicon, germanium and other cubic channels", "design": {"channel": "GaAs", "host": "Hf", "guest": "La", "share": 0.4, "nitrogen": 0.1}, "what": "one cell of amorphous Hf₀.₆La₀.₄O₁.₅₄N₀.₁₇", "formula": "Hf21La14N6O54", "method": "Quenched from the melt with the learned potential PET-MAD, which also gave the vibrations, and relaxed with its cell in r²SCAN (our DFT code). The gap with vibrations is from one snapshot, so its difference from the gap at rest is noisy. A gap is at Γ. It passes over one filled level for every 20 anions, and up to as many empty ones that are spread over fewer than ten atoms. The optical permittivity is from r²SCAN in VASP.", "check_against_measurements": {"summary": "This method failed its check, against internal photoemission from one group on 12 channels and photoemission from seven groups on silicon. Between channels, a change in the insulator's conduction edge over the channel's valence edge was 0.68 eV off (root mean square), where 0.5 was allowed and predicting no change gives 0.70. A change of insulator was 0.69 eV off for electrons, against 0.64, and 0.87 for holes, against 0.92. Without silica, both were about twice as far off as predicting no change. Against internal photoemission, the conduction edges of insulators other than silica lay 0.5 eV too low on silicon, on average, and 0.5 eV too high on germanium. Barriers for holes were 0.7 eV too high on average, and Al₂O₃'s and HfO₂'s on silicon 0.9 to 2.3 eV too high. Nine of the alloy channels weren't compared, SiGe among them. The channel's gap, which the barrier for electrons subtracts, is unchecked, as are the density, the permittivity and the bonds.", "properties": {}}, "caveats": ["By our own rule, a cell is partly crystallised if its cations' strongest Bragg peak is over half a perfect crystal's. Glassy ones have 0.15 to 0.4 of it, and some lie between.", "The hybrid's gaps of these glasses can miss those of real films by about 2 eV either way. Silica's is 9.9 eV against a measured 8.9 (Afanas'ev and Stesmans, 2000)."], "quench_ps": 14.1, "partly_crystallised": false, "density_g_cm3": 7.762, "optical_permittivity_zz": 4.368, "gap_ev": {"r2scan": 3.659, "hse06": 4.586, "dielectric_dependent_pbe0": 5.153, "dielectric_dependent_pbe0_with_vibrations": 4.747}, "cations": {"Hf": {"anions_around": 5.81, "median_bond_angstrom": 2.076}, "La": {"anions_around": 7.071, "median_bond_angstrom": 2.528}}, "largest_force_left_ev_angstrom": 0.02, "structure_from_learned_potential": {"lattice_angstrom": [[11.197, 0.0, 0.0], [0.0, 11.197, 0.0], [0.0, 0.0, 11.197]], "sites_fractional": [["O", 0.6422, 0.0515, 0.5044], ["Hf", 0.7364, 0.878, 0.9727], ["O", 0.8134, 0.311, 0.6627], ["N", 0.0428, 0.1956, 0.734], ["Hf", 0.9394, 0.4421, 0.4123], ["O", 0.5717, 0.8137, 0.4343], ["O", 0.6066, 0.6089, 0.5929], ["O", 0.2803, 0.4454, 0.0548], ["O", 0.9643, 0.2551, 0.4427], ["O", 0.8396, 0.069, 0.6045], ["O", 0.3429, 0.0692, 0.2703], ["N", 0.8577, 0.8578, 0.1027], ["O", 0.558, 0.8747, 0.0026], ["Hf", 0.9171, 0.4048, 0.1156], ["Hf", 0.2344, 0.195, 0.7224], ["Hf", 0.6949, 0.4481, 0.6317], ["O", 0.8064, 0.3724, 0.2614], ["La", 0.4437, 0.1737, 0.4965], ["O", 0.3375, 0.5753, 0.5885], ["O", 0.5814, 0.4857, 0.7869], ["Hf", 0.901, 0.0367, 0.1454], ["Hf", 0.1555, 0.6064, 0.5989], ["Hf", 0.2309, 0.948, 0.5899], ["La", 0.6082, 0.4588, 0.2273], ["O", 0.7941, 0.382, 0.9633], ["O", 0.5715, 0.5323, 0.0322], ["O", 0.8168, 0.1526, 0.8388], ["O", 0.809, 0.5325, 0.7577], ["N", 0.1984, 0.1356, 0.5447], ["O", 0.4848, 0.7894, 0.7173], ["La", 0.865, 0.7318, 0.7168], ["Hf", 0.6822, 0.6674, 0.4303], ["O", 0.4064, 0.967, 0.5528], ["La", 0.1664, 0.8214, 0.8575], ["O", 0.0038, 0.7083, 0.5631], ["O", 0.8533, 0.7846, 0.3747], ["La", 0.2252, 0.9146, 0.1802], ["La", 0.7395, 0.2263, 0.3984], ["O", 0.8564, 0.9004, 0.8369], ["O", 0.3325, 0.7249, 0.2143], ["O", 0.6124, 0.2871, 0.5789], ["O", 0.1741, 0.6451, 0.4159], ["La", 0.4484, 0.02, 0.8937], ["La", 0.44, 0.7075, 0.0298], ["N", 0.3551, 0.1759, 0.0151], ["O", 0.0693, 0.3493, 0.2085], ["La", 0.4447, 0.3601, 0.9079], ["Hf", 0.7155, 0.5442, 0.9246], ["La", 0.1602, 0.2035, 0.3326], ["O", 0.8934, 0.2152, 0.0854], ["O", 0.0583, 0.9557, 0.6923], ["La", 0.3826, 0.7203, 0.4168], ["O", 0.9702, 0.5479, 0.2674], ["Hf", 0.5679, 0.8982, 0.603], ["La", 0.1809, 0.5631, 0.2069], ["O", 0.8469, 0.5761, 0.0615], ["Hf", 0.4283, 0.2018, 0.184], ["O", 0.7346, 0.0495, 0.0437], ["Hf", 0.8065, 0.9467, 0.4577], ["Hf", 0.1997, 0.5248, 0.9141], ["O", 0.0571, 0.7682, 0.2349], ["O", 0.5289, 0.582, 0.3676], ["Hf", 0.721, 0.2178, 0.9866], ["O", 0.0557, 0.46, 0.5508], ["Hf", 0.4597, 0.6156, 0.7118], ["O", 0.2075, 0.8846, 0.4177], ["Hf", 0.9618, 0.0472, 0.82], ["Hf", 0.8762, 0.7034, 0.1947], ["Hf", 0.0095, 0.128, 0.5687], ["O", 0.3088, 0.8774, 0.9852], ["N", 0.3584, 0.5955, 0.8612], ["O", 0.3202, 0.3129, 0.2646], ["O", 0.2737, 0.0242, 0.7667], ["Hf", 0.698, 0.162, 0.697], ["O", 0.5785, 0.2791, 0.0867], ["O", 0.0722, 0.0642, 0.2056], ["La", 0.9698, 0.391, 0.7708], ["O", 0.7426, 0.8241, 0.5812], ["N", 0.784, 0.5004, 0.4766], ["O", 0.0401, 0.4194, 0.9774], ["O", 0.2249, 0.7799, 0.6556], ["Hf", 0.0499, 0.7927, 0.411], ["O", 0.0899, 0.5915, 0.7723], ["O", 0.5532, 0.2465, 0.3241], ["O", 0.1584, 0.6661, 0.0159], ["O", 0.9869, 0.9654, 0.4613], ["O", 0.2211, 0.3438, 0.835], ["O", 0.3982, 0.2437, 0.6852], ["O", 0.6011, 0.2207, 0.8478], ["La", 0.1533, 0.2402, 0.0268], ["O", 0.6089, 0.0074, 0.7413], ["O", 0.8116, 0.0474, 0.3034], ["O", 0.0513, 0.0278, 0.9676], ["O", 0.7164, 0.6442, 0.252], ["O", 0.7158, 0.7163, 0.8879]]}, "structure_after_r2scan": {"lattice_angstrom": [[11.218, -0.128, 0.337], [-0.128, 11.214, -0.18], [0.337, -0.18, 11.308]], "sites_fractional": [["O", 0.6352, 0.0291, 0.4529], ["Hf", 0.7349, 0.8877, 0.9937], ["O", 0.8133, 0.324, 0.6934], ["N", 0.0353, 0.1971, 0.7407], ["Hf", 0.9697, 0.441, 0.4219], ["O", 0.5743, 0.7837, 0.4426], ["O", 0.6574, 0.6264, 0.6088], ["O", 0.2904, 0.4546, 0.0503], ["O", 0.9771, 0.2602, 0.4541], ["O", 0.8225, 0.0972, 0.5726], ["O", 0.3431, 0.0559, 0.2705], ["N", 0.8542, 0.8627, 0.1175], ["O", 0.5559, 0.9087, 0.0035], ["Hf", 0.9191, 0.4109, 0.1278], ["Hf", 0.2287, 0.1947, 0.7262], ["Hf", 0.7078, 0.4456, 0.6324], ["O", 0.7655, 0.3555, 0.2129], ["La", 0.4604, 0.1551, 0.5076], ["O", 0.3339, 0.5955, 0.583], ["O", 0.5505, 0.4617, 0.7325], ["Hf", 0.9215, 0.0441, 0.1372], ["Hf", 0.1491, 0.6156, 0.6063], ["Hf", 0.2216, 0.9454, 0.5911], ["La", 0.579, 0.4459, 0.2188], ["O", 0.81, 0.3835, 0.9647], ["O", 0.5742, 0.5172, 0.0171], ["O", 0.81, 0.139, 0.8405], ["O", 0.8021, 0.5413, 0.7753], ["N", 0.2001, 0.1328, 0.5497], ["O", 0.5026, 0.7906, 0.7226], ["La", 0.8286, 0.7423, 0.708], ["Hf", 0.6816, 0.6391, 0.4237], ["O", 0.3968, 0.941, 0.5437], ["La", 0.1542, 0.8211, 0.8711], ["O", 0.9949, 0.7089, 0.5735], ["O", 0.8448, 0.7761, 0.3815], ["La", 0.2317, 0.9078, 0.1755], ["La", 0.7404, 0.2357, 0.3823], ["O", 0.8456, 0.8996, 0.8481], ["O", 0.3459, 0.7187, 0.2067], ["O", 0.6328, 0.2777, 0.5731], ["O", 0.1572, 0.63, 0.4151], ["La", 0.4415, 0.0241, 0.8775], ["La", 0.457, 0.7163, 0.0062], ["N", 0.3555, 0.1667, 0.0119], ["O", 0.0553, 0.3588, 0.247], ["La", 0.4512, 0.3606, 0.8961], ["Hf", 0.7371, 0.5526, 0.9469], ["La", 0.1628, 0.1923, 0.3409], ["O", 0.9289, 0.2202, 0.0725], ["O", 0.0327, 0.9643, 0.6827], ["La", 0.3797, 0.7212, 0.4076], ["O", 0.956, 0.549, 0.2653], ["Hf", 0.5649, 0.8944, 0.5917], ["La", 0.1741, 0.5714, 0.1983], ["O", 0.8651, 0.5856, 0.0595], ["Hf", 0.4287, 0.1844, 0.1765], ["O", 0.755, 0.0621, 0.0576], ["Hf", 0.8025, 0.956, 0.441], ["Hf", 0.2115, 0.5279, 0.9115], ["O", 0.0558, 0.7683, 0.2387], ["O", 0.5285, 0.5552, 0.3928], ["Hf", 0.7284, 0.2232, 0.9934], ["O", 0.0529, 0.4626, 0.5745], ["Hf", 0.4654, 0.6139, 0.6958], ["O", 0.2026, 0.8689, 0.4243], ["Hf", 0.961, 0.0465, 0.8296], ["Hf", 0.8737, 0.7078, 0.2001], ["Hf", 0.0037, 0.1258, 0.576], ["O", 0.3124, 0.8738, 0.9767], ["N", 0.3732, 0.596, 0.8508], ["O", 0.307, 0.297, 0.2317], ["O", 0.2546, 0.0233, 0.7663], ["Hf", 0.7034, 0.1739, 0.7028], ["O", 0.5737, 0.2694, 0.0847], ["O", 0.0923, 0.0686, 0.1954], ["La", 0.9746, 0.3971, 0.7917], ["O", 0.7437, 0.8686, 0.5909], ["N", 0.7939, 0.4706, 0.4633], ["O", 0.0555, 0.4357, 0.002], ["O", 0.2063, 0.7864, 0.6694], ["Hf", 0.0398, 0.7879, 0.4168], ["O", 0.1016, 0.5892, 0.7827], ["O", 0.5362, 0.2475, 0.3256], ["O", 0.1684, 0.672, 0.0161], ["O", 0.9873, 0.9645, 0.4571], ["O", 0.2183, 0.3468, 0.839], ["O", 0.3993, 0.2323, 0.6985], ["O", 0.6088, 0.2231, 0.8594], ["La", 0.1685, 0.2578, 0.0495], ["O", 0.5719, 0.0461, 0.6921], ["O", 0.8423, 0.0674, 0.3001], ["O", 0.0444, 0.004, 0.9695], ["O", 0.7098, 0.6309, 0.2445], ["O", 0.6925, 0.7206, 0.9248]]}, "run_times": ["r²SCAN and HSE06 on the channel's crystal in our DFT code (8 atoms): 46 s on 16 vCPUs (Intel Xeon).", "melt, quench and vibrations of the glass with PET-MAD, 6 runs (95 atoms): 2,082 to 2,188 s each on 4 vCPUs (AMD EPYC).", "r²SCAN relaxation of the glass in our DFT code, 6 runs (95 atoms): 188 to 1,425 s each on 16 vCPUs (AMD EPYC, Intel Xeon).", "levels of the glass in our DFT code, once with HSE06 and twice with dielectric-dependent PBE0, 6 runs (95 atoms): 432 to 1,003 s each on 16 vCPUs (AMD EPYC, Intel Xeon).", "melt and quench of the insulator on the channel with PET-MAD, 10 runs (222 atoms): 527 to 1,521 s each on 16 vCPUs (AMD EPYC, Intel Xeon).", "r²SCAN relaxation of the stack in our DFT code, 10 runs (222 atoms): 292 to 665 s each on 16 vCPUs (AMD EPYC, Intel Xeon)."]}